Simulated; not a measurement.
{"formula": "K2VS2F", "space_group": "P-3m1", "property": "relaxed structure and formation energy", "method": {"name": "r²SCAN", "program": "dft", "known_error": "On compounds other than oxides and halides in our tests, it missed measured formation enthalpies by 0.06 eV per atom and volumes by 1.6% on average. Its competing phases and elements may have used any of our builds. Put on one zero, their energies agreed within 0.13 meV per atom in nine of ten, but about one magnetic run in fifty ended in another state."}, "notes": ["A learned potential took the relaxation's first steps, and DFT finished it. No distortion of lower symmetry was looked for, except any that an order of spins or orbitals brings, so the crystal may be unstable against one.", "The hull is built from a list of measured and predicted phases of these elements, in the same method. Most of those were relaxed by a learned potential and then loosely by DFT, which in a few left the potential's cell as it was.", "In our tests the cohesive energies of 22 transition metals missed by 0.4 eV per atom on average, and a compound carries its elements' errors in proportion.", "A label such as K1 counts that element's sites, in the structure's order.", "The formation energy is relative to bcc K, bcc V, orthorhombic S₈ and F₂ molecules.", "Our list of phases has no other structure of this formula, so none was compared.", "r²SCAN can choose the wrong magnetic order, or give one to a crystal that really has none."], "caution": "Some of these results are doubtful; see the notes after them.", "structure": {"cell": {"a": 3.693, "c": 20.429}, "sites": [["K", "1a", 0, 0, 0], ["K", "1b", 0, 0, 0.5], ["K", "2d", "1/3", "2/3", 0.1534], ["V", "2d", "1/3", "2/3", 0.6733], ["S", "2c", 0, 0, 0.2637], ["S", "2d", "1/3", "2/3", 0.3896], ["F", "2d", "1/3", "2/3", 0.9234]], "relaxed_in": "r²SCAN", "before_relaxation": {"source": "a calculated one, made by putting other elements into a structure from the Materials Project or the Crystallography Open Database and relaxing it with the learned potential PET-OMat", "space_group": "P-3m1", "cell": {"a": 3.696, "c": 20.701}, "sites": [["K", "1a", 0, 0, 0], ["K", "1b", 0, 0, 0.5], ["K", "2d", "1/3", "2/3", 0.1565], ["V", "2d", "1/3", "2/3", 0.6722], ["S", "2c", 0, 0, 0.2663], ["S", "2d", "1/3", "2/3", 0.3895], ["F", "2d", "1/3", "2/3", 0.9222]]}}, "values": {"formation_energy_eV_per_atom": -1.857, "energy_above_hull_meV_per_atom": 34, "cohesive_energy_eV_per_atom": 4.05, "band_gap_eV": 0.09, "gap_is_direct": false, "least_direct_gap_eV": 0.36, "density_g_per_cm3": 2.92, "volume_Å3_per_atom": 20.11, "magnetic_order": "ferromagnetic", "kind_of_order_is_decided_in_this_method": false, "net_moment_μB_per_formula_unit": 2.0, "dimensions_of_bonding": 3, "is_polar": false, "nearest_neighbours_Å": {"V–S": 2.49, "K–F": 2.65, "K–S": 3.1}, "neighbours": {"K1": "6 F at 2.65 Å [KF₆ octahedron]", "K2": "6 S at 3.10 Å", "K3": "3 F at 2.65 Å and 3 S at 3.10 Å [KF₃S₃ octahedron, angles 73 to 99°]", "V": "6 S at 2.49 Å [VS₆ octahedron, angles 84 to 96°]", "S1 and S2": "3 V at 2.49 Å and 3 K at 3.10 Å", "F": "6 K at 2.65 Å"}, "shortest_distances_of_other_pairs_Å": {"K–K": 3.69, "V–V": 3.69}, "lowest_mixture_of_other_formulas": [{"formula": "K2VS3", "space_group": "P-1", "share_of_atoms": 0.5, "formation_energy_eV_per_atom": -1.39, "structure_is_by_analogy": true}, {"formula": "KF", "space_group": "Fm-3m", "share_of_atoms": 0.333, "formation_energy_eV_per_atom": -2.929, "structure_is_from": "the Materials Project"}, {"formula": "VS", "space_group": "P6_3/mmc", "share_of_atoms": 0.167, "formation_energy_eV_per_atom": -1.319, "structure_is_from": "the Materials Project"}], "energy_above_that_mixture_meV_per_atom": 34}, "notes_on_the_results": {"notes": ["Through its 6 S, V shares edges with 6 V. That count leaves out K and F.", "The magnetic order is undecided, since the lowest states are too close to rank with confidence.", "A distortion to a lower symmetry strains the crystal by up to 2.4% and shifts atoms by up to 0.02 Å, which is averaged out in the structure that is given. Before that averaging, V has 6 S (4 at 2.47 and 2 at 2.52 Å).", "The band gap is indirect, from a point near k = (0.21, 0.13, 0.33) to M. Both edges of the gap belong to the majority spin. The least direct gap within one spin lies at a point near k = (0.1, 0.37, 0.33). Here k is in the reciprocal axes of the conventional cell.", "Without a U, the gap in r²SCAN of a compound with moments on an open d shell can be several times too narrow."]}, "run_times": {"relaxation_and_ground_state": ["r²SCAN single point, 15 runs: from 8 s (12 atoms, 98 k-points, light settings) to 3.5 min (48 atoms, 24 k-points, spin-polarised, light settings) on 4 vCPUs, summing to 16 min.", "r²SCAN single point, 3 runs (24 atoms, spin-polarised, light settings): from 7 s (49 k-points) to 47 s (48 k-points) on 16 vCPUs, summing to 73 s.", "r²SCAN single point, 3 runs (spin-polarised): from 3 s (24 atoms, 49 k-points, light settings) to 5 s (48 atoms, 72 k-points) on one H100 GPU, summing to 12 s.", "r²SCAN relaxation, 3 runs (spin-polarised): from 7 s (12 atoms, 144 k-points, 5 steps) to 2.4 min (48 atoms, 20 k-points, 6 steps) on 16 vCPUs, summing to 3.9 min.", "r²SCAN relaxation, 3 runs (48 atoms, spin-polarised): from 7 s (72 k-points, 2 steps) to 9 s (20 k-points, 10 steps) on one H100 GPU, summing to 24 s.", "r²SCAN single point with band energies (12 atoms, 160 k-points, bands at 138 k-points, spin-polarised): 16 s on 16 vCPUs (AMD EPYC).", "r²SCAN single point with band energies (12 atoms, 160 k-points, bands at 36 k-points, spin-polarised): 57 s on 4 vCPUs (Intel Xeon 6975P-C).", "Together these used 2.5 vCPU-hours and 36 s of an H100."]}}